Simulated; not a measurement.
{"formula": "AgP10", "space_group": "P-1", "property": "refractive index and optical absorption", "method": {"name": "r²SCAN+rVV10 by independent particles, moved to HSE06's gap, without excitons, local fields, phonons or spin–orbit coupling", "program": "dft", "known_error": "In our tests on 54 crystals with direct gaps over 1.2 eV, it missed the refractive index measured below the gap by 3% on average, while Abbe numbers were about a quarter too high, and absorption near the edge was often only half the measured."}, "notes": ["Local fields would lower the index and the absorption most for light polarised perpendicular to its layers. In our tests on four layered semiconductors, that index less the one within the layers was 0.2 to 0.6 too high, so a large birefringence may be half the real one, and a small one many times too small or of the wrong sign.", "The onsets share the error of HSE06's gap. In our tests on 80 compounds of Cu or Ag, HSE06 missed the measured gap by 0.35 eV on average, and was usually too narrow.", "Coordinates of k are in the reciprocal axes of the conventional cell.", "The remaining notes are on the crystal's structure and ground state.", "The gap in r²SCAN+rVV10 is typically 20 to 30% too narrow, by our tests."], "caution": "Some of these results are doubtful; see the notes after them.", "structure": {"cell": {"a": 7.45, "b": 11.7, "c": 12.007, "alpha": 67.09, "beta": 83.94, "gamma": 84.68}, "sites": [["Ag", "2i", 0.2275, 0.1263, 0.4631], ["Ag", "2i", 0.2226, 0.8252, 0.7658], ["P", "2i", 0.0644, 0.3094, 0.9142], ["P", "2i", 0.0625, 0.5402, 0.686], ["P", "2i", 0.0729, 0.8213, 0.4548], ["P", "2i", 0.0796, 0.0905, 0.1885], ["P", "2i", 0.1712, 0.8885, 0.2583], ["P", "2i", 0.1759, 0.6246, 0.497], ["P", "2i", 0.1811, 0.1189, -0.0008], ["P", "2i", 0.1919, 0.3515, 0.7296], ["P", "2i", 0.2227, 0.4265, 0.9752], ["P", "2i", 0.2304, 0.5996, 0.7952], ["P", "2i", 0.2482, 0.2005, 0.2389], ["P", "2i", 0.2459, 0.896, 0.5387], ["P", "2i", 0.4679, 0.9012, 0.2655], ["P", "2i", 0.4712, 0.6367, 0.5131], ["P", "2i", 0.4781, 0.1425, 0.006], ["P", "2i", 0.4974, 0.4269, 0.2912], ["P", "2i", 0.5021, 0.6556, 0.0583], ["P", "2i", 0.5042, 0.1617, 0.5359], ["P", "2i", 0.4915, 0.3743, 0.7497], ["P", "2i", 0.5055, 0.893, 0.8004]], "relaxed_in": "r²SCAN+rVV10", "starting_structure": "a guess, made by putting other elements into another crystal's structure, and relaxing or resizing it with learned potentials"}, "values": {"refractive_index_at_long_wavelengths": 3.03, "electronic_permittivity": 9.21, "refractive_index_at_589_nm": 3.52, "refractive_index_at_589_nm_by_polarisation": {"at 13° from a": 3.06, "at 30° from b": 3.54, "at 46° from c": 3.91}, "birefringence_at_long_wavelengths": 0.447, "birefringence_at_589_nm": 0.851, "abbe_number": null, "onset_of_direct_absorption_at_1_per_μm_eV": 1.89, "onset_above_band_gap_eV": 0.23, "onset_of_direct_absorption_at_10_per_μm_eV": 2.48, "direct_absorption_at_589_nm_per_μm": 1.6, "efficiency_of_an_ideal_solar_cell_0.5_μm_thick_by_direct_absorption_percent": 22.1}, "ground_state": {"method": "r²SCAN+rVV10", "program": "dft", "energy_above_hull_meV_per_atom": 4, "magnetic_order": "none"}, "notes_on_the_results": {"notes": ["Every transition is moved up by 0.49 eV, which makes the least direct gap 1.72 eV, as in HSE06. The band gap in HSE06 is 1.66 eV, and without phonons nothing is absorbed between the two.", "The transition across r²SCAN+rVV10's least direct gap, at a point near k = (0.25, 0.15, −0.33), is weak: its Kane energy 2|p|²/m is 0.02 eV, as a mean over polarisations. The first transition at that point whose mean Kane energy is 1 eV or more lies 1.00 eV higher.", "Some polarisation reaches 1 per μm at 1.79 eV, and at 2.49 eV all of them do, a spread of 0.69 eV. The first polarisation lies at 18° from b and the last at 14° from a, 80° apart.", "Up to 9 eV, the mean ε₂, smoothed by 0.1 eV, has a peak of 16 at 5.5 eV.", "Light of 589 nm lies above the direct gap, so the index there is the real part of a complex one, which we haven't tested and which can change fast with the wavelength. The mean index rises by 0.4336 from 656 to 486 nm, for an Abbe number of 5.8, which doesn't count, since the crystal absorbs at or near those wavelengths.", "Sunlight (AM1.5G) offers 23.7 mA/cm² above the band gap of 1.66 eV, of which a film 500 nm thick on a mirror, with no reflection at its front, absorbs 17.7 by direct transitions. With only the radiative loss of a perfect absorber with that gap, a film's efficiency would be 22.1%."]}, "run_times": {"this_property": ["HSE06 single point with band energies (44 atoms, 8 k-points, bands at 8 k-points): 57 s on 32 vCPUs (AMD EPYC).", "r²SCAN+rVV10 single point with independent-particle optics (44 atoms, 24 k-points, 317 bands, k·p interpolation between the k-points): 67 s on 16 vCPUs (AMD EPYC).", "r²SCAN+rVV10 single point with independent-particle optics (44 atoms, 24 k-points, 1 k-point for the optics, 62 empty bands): 53 s on 16 vCPUs (AMD EPYC).", "Together these used 62 vCPU-minutes."]}}